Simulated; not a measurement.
{"formula": "Sr6Al7O16F", "space_group": "I-42d", "property": "point defect", "of": {"defect": "Fe on Al's site", "site": ["Al", "16e", 0.0163, 0.7301, 0.392]}, "method": {"name": "r²SCAN supercell at one k-point, searched from several starting structures in PBEsol, relaxed in VASP, given its energies by single points in our DFT code, corrected for its size, and set against HSE06's band edges", "program": "VASP 6.6.1 for the supercells' structures, with our DFT code for their energies, our DFT code for the band edges and the permittivity, and pydefect 0.10.1 for the correction", "known_error": "Twenty-nine levels of Ti to Cu, nearly all in tetrahedral semiconductors, were 0.2 eV from measured ones on average, but both in gaps of over 3.5 eV were 0.8 too high; formation energies were 0.5 eV off for Schottky and Frenkel pairs, nearly all in halides, and a like calculation of neutral oxygen vacancies was 0.8 eV off. All those tests but the oxygen vacancies' had VASP's energies for the supercells, and not our DFT code's. The cells weren't relaxed again in our DFT code, which would usually change the energies only slightly. A capture's relaxation and emission peak are more sensitive to that."}, "notes": ["Where Fe has a partly filled d or f shell, its levels are less sure, since r²SCAN misplaces such a shell.", "The remaining notes are on the crystal's structure and ground state.", "The gap in r²SCAN is typically 20 to 30% too narrow, by our tests."], "caution": "Some of these results are doubtful; see the notes after them.", "values": {"host_band_gap_eV": 5.26, "stable_charges": [2, 1, 0, -1], "transition_levels": [{"charges": "+2/+1", "above_valence_band_eV": 0.48, "below_conduction_band_eV": 4.78}, {"charges": "+1/0", "above_valence_band_eV": 1.56, "below_conduction_band_eV": 3.71}, {"charges": "0/-1", "above_valence_band_eV": 4.75, "below_conduction_band_eV": 0.52}], "formation_energy_with_fermi_level_at_valence_band_top_eV": {"+2": -1.49, "+1": -1.01, "0": 0.55, "-1": 5.29, "-2": 11.04}, "formation_energy_with_fermi_level_in_mid_gap_eV": 0.55, "growth_for_these_energies": {"favours_the_defect": "most", "chemical_potentials_from_elements_at_0_K_eV": {"Fe": 0.0, "Al": -3.86}, "in_equilibrium_with": ["solid Sr₃Al₄O₉ (structure by analogy)", "solid Sr₂Al₃O₆F (structure by analogy)", "solid Sr₃AlO₄F from the Materials Project", "solid Sr₃Fe₂O₆ from the Materials Project"]}, "unpaired_electrons": {"+2": 3, "+1": 4, "0": 5, "-1": 4}, "capture_of_a_carrier": {"charge_before": 1, "captures": "electron", "zero_phonon_line_eV": 3.71, "relaxation_energy_eV": 1.44, "mean_phonon_energy_meV": 82, "huang_rhys_factor": null, "classical_barrier_to_nonradiative_capture_eV": null, "emission_peak_if_radiative_eV": 2.26, "emission_width_at_300_K_eV": 0.84}}, "structure": {"cell": {"a": 12.376, "c": 12.187}, "sites": [["Sr", "8c", 0, 0, 0.2993], ["Sr", "8d", 0.1057, 0.25, 0.125], ["Sr", "8d", 0.6403, 0.25, 0.125], ["Al", "4a", 0, 0, 0], ["Al", "8d", 0.3731, 0.25, 0.125], ["Al", "16e", 0.0163, 0.7301, 0.392], ["O", "16e", 0.0378, 0.2021, 0.7262], ["O", "16e", 0.048, 0.6021, 0.3373], ["O", "16e", 0.0669, 0.1907, 0.3119], ["O", "16e", 0.1474, 0.7153, 0.8309], ["F", "4b", 0, 0, 0.5]], "relaxed_in": "r²SCAN", "starting_structure": "a guess, made by putting other elements into another crystal's structure, and relaxing or resizing it with learned potentials"}, "ground_state": {"method": "r²SCAN", "program": "our DFT code", "energy_above_hull_meV_per_atom": 1, "magnetic_order": "none"}, "notes_on_the_results": {"notes": ["Charges from +3 to −3 were calculated, in a supercell of 60 atoms whose images lie 10.7 Å apart. There, at one mean-value k-point, away from Γ, VASP relaxed 43 defect structures with PBEsol, and then, with r²SCAN, the best at each charge that the defect held. A relaxation stops, often at its first step in the second functional, once it is predicted to gain under 4 meV more in the first or 8 meV in the second, and that gain is counted. One that runs out of steps may have up to 50 meV left. The size correction (after Kumagai and Oba) uses a static permittivity of 9.0 to 9.4 by axis. Of three sites it is on the one that is lowest at a charge of −1, by 0.12 and 0.63 eV in PBEsol. Its other charges were started only there, and on another site its levels may differ.", "Aligned by the mean electrostatic potential, HSE06's valence-band top lies 0.79 eV below r²SCAN's, and its conduction-band bottom 0.30 eV above r²SCAN's, whose gap is 4.17 eV with the supercell's settings. Unless it is said below, a deep level stays put while those edges move, so its depth changes by that edge's shift.", "The formation energies and levels are from single points in our DFT code with r²SCAN, at the same k-point, on the structures that VASP relaxed: the perfect cell's and the defect's at charges of +2, +1, 0, −1, −2 and −3. The elements' energies are our DFT code's too, as the chemical potentials are. The structures, the spins, the orbitals that decide which states count and the relaxation that follows a capture are VASP's. So are r²SCAN's own gap and band edges above, and the energy by which the perfect crystal traps a carrier, which therefore compares only roughly with the energies here. Any other structure's energy is VASP's, plus the two codes' difference at the nearest of those charges.", "At a charge of −1, with four unpaired electrons and 92% of the atoms' spin on one Fe, it has 4 O at 1.85 to 2.11 Å, where Al had 4 O at 1.72 to 1.79 Å, and lies 0.3 Å off the site. At a charge of 0, with five unpaired electrons and 84% of the atoms' spin on one Fe, it has 4 O at 1.81 to 1.90 Å, where Al had 4 O at 1.72 to 1.79 Å. At a charge of +1, with four unpaired electrons and 84% of the atoms' spin on one Fe, it has 4 O at 1.71 to 1.83 Å, where Al had 4 O at 1.72 to 1.79 Å. At a charge of +2, with three unpaired electrons and 82% of the atoms' spin on one Fe, it has 4 O at 1.67 to 1.75 Å, where Al had 4 O at 1.72 to 1.79 Å.", "At a charge of +1 the defect can capture an electron from the conduction-band bottom, which frees 3.71 eV. The atoms then move, by 6.1 amu^½ Å in mass-weighted distance, and give 1.44 eV to phonons, so the emission peaks at 2.26 eV. Of that relaxation, 0.53 eV is the correction for the cell's size, mostly for the ions' polarisation beyond it. The motion and its forces are only those within the cell. By the forces that set off that motion, the phonons' mean energy is 82 meV. That makes the band 0.81 eV wide at half its height in the cold, and 0.84 eV at 300 K. The classical barrier to capture and the Huang–Rhys factor are too sensitive to the small forces that were left on the initial structure to be given. Any error in HSE06's gap passes into these energies. Stiff modes rule the phonons' mean energy, and far softer ones the atoms' motion, so a Huang–Rhys factor made from that energy couldn't be trusted. This isn't the light of a transition within Fe's own d or f shells, which wasn't calculated. In our tests in GaN, this method's emission peaks were 0.15 to 0.9 eV too low.", "With the Fermi level at the valence-band top, the formation energy is 17.18 eV at a charge of −3. By these runs that charge is never stable, and in a larger cell the defect may not keep it.", "F₂ and O₂ are taken as no richer than at 1000 K and 1 bar, and all else is at 0 K. With the Fermi level less than 1.01 eV above the valence-band top its energy is below zero, so it would form until it had pushed the Fermi level back.", "The level (+2/+1) lies inside r²SCAN's own valence band, and would leave the gap if it moved with that edge to HSE06's. By this method, the last hole at a charge of +2 is bound hardly more deeply, if at all, than one that traps itself in the perfect crystal, which gains 1.22 eV with its self-interaction avoided. So it may belong or pass to the host, and that charge may not be stable. Only the nearest neighbours are listed, so longer bonds may be left out. HSE06 often makes so wide a gap too narrow, by a few tenths of an eV or, in the widest, by over 2 eV, so levels may lie further from one edge or both than is given, and one just inside the true gap may be missed. The edges' error also passes into the formation energies of charged states, and of those with a shallow or localised carrier."]}, "run_times": {"this_property": ["Our DFT code, r²SCAN single point (60 atoms, 16 k-points): 46 s on 4 vCPUs (Intel Xeon).", "Our DFT code, HSE06 single point (60 atoms, 2×2×2 k-mesh): 3.4 min on 32 vCPUs (Intel Xeon).", "Our DFT code, r²SCAN single point with band energies (60 atoms, 3×3×3 k-mesh, bands at 4 k-points): 20 s on 16 vCPUs (Intel Xeon).", "Our DFT code, r²SCAN DFPT Γ-point phonons, permittivity and Born charges with their ground state (60 atoms, 16 k-points, further k-points of its own for the field's response): 4.0 min on 16 vCPUs (Intel Xeon).", "pydefect, finite-size charge corrections, 46 runs: 1 to 4 s each on 4 vCPUs, summing to 2.0 min.", "Our DFT code, r²SCAN single point, 7 runs (60 atoms, 1 k-point): from 24 s to 62 s (both of those: spin-polarised, charged cell) on 4 vCPUs (Intel Xeon), summing to 4.5 min.", "Its runs, timed or not, include those on the perfect crystal, and any on an element, but not those behind its hull of competing phases."]}}